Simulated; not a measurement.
{"formula": "Na2ZnGeO4", "space_group": "Pc", "property": "Seebeck coefficient against doping and temperature", "of": {"carriers": "electrons"}, "method": {"name": "Boltzmann equation at a constant relaxation time, on r²SCAN's bands with spin–orbit coupling", "program": "The DFT code and BoltzTraP2 26.3.1", "known_error": "In our only tests with gaps over 1 eV in r²SCAN, on three oxides and TiCoSb, whose gaps reach 2.2 eV, it fell short of all 14 measured coefficients, typically by a third."}, "notes": ["BoltzTraP2 interpolated the bands from 155 k-points that symmetry leaves distinct, and misses further points near the edges by about 2 meV.", "Each mass is that of one parabolic band with as many electrons and the same conductivity or Seebeck coefficient.", "The values without an axis are for grains of all orientations side by side. In so low a symmetry the axes are the conductivity's principal ones, which are found anew at each doping and temperature.", "While one sign of carrier conducts, the coefficient depends on how the relaxation time changes with energy, and not on its length. The second set of values has scattering in proportion to the density of states, which in doped crystals missed measurements by more, nearly always falling short, and sometimes had the wrong sign.", "The highest power factor is sought among the dopings of 10¹⁷ to 10²¹ per cm³ that give the coefficient the carriers' own sign, and leave the Fermi level within 0.5 eV of the gap.", "Doping only moves the Fermi level in the static crystal's bands, which is crude at 10²¹ per cm³. Phonon drag and polarons are left out, and whether the crystal can be so doped or so heated isn't calculated.", "The remaining notes are on the crystal's structure and ground state.", "The gap in r²SCAN is typically 20 to 30% too narrow, by our tests."], "caution": "Some of these results are doubtful; see the notes after them.", "values": {"net_doping_per_cm3": [1e+18, 1e+19, 1e+20, 1e+21], "seebeck_coefficient_microvolt_per_K": {"300 K": [-370, -182, -54, null], "600 K": [-460, -266, -101, null], "900 K": [-514, -318, -140, null]}, "seebeck_coefficient_with_scattering_by_density_of_states_microvolt_per_K": {"300 K": [-320, -141, -33, null], "600 K": [-410, -219, -67, null], "900 K": [-463, -268, -98, null]}, "seebeck_coefficient_by_axis_microvolt_per_K": {"best conducting": {"300 K": [-370, -182, -54, null], "600 K": [-460, -266, -101, null], "900 K": [-513, -317, -140, null]}, "second": {"300 K": [-370, -182, -54, null], "600 K": [-460, -266, -101, null], "900 K": [-513, -317, -140, null]}, "third": {"300 K": [-370, -182, -54, null], "600 K": [-460, -266, -102, null], "900 K": [-514, -318, -140, null]}}, "conductivity_over_relaxation_time_1e18_per_ohm_m_s": {"300 K": [0.073, 0.72, 6.8, null], "600 K": [0.07, 0.7, 6.7, null], "900 K": [0.068, 0.68, 6.5, null]}, "conductivity_over_relaxation_time_by_axis_1e18_per_ohm_m_s": {"best conducting": {"300 K": [0.075, 0.75, 7.0, null], "600 K": [0.073, 0.73, 6.9, null], "900 K": [0.071, 0.71, 6.8, null]}, "second": {"300 K": [0.072, 0.72, 6.8, null], "600 K": [0.07, 0.7, 6.6, null], "900 K": [0.068, 0.68, 6.5, null]}, "third": {"300 K": [0.07, 0.7, 6.6, null], "600 K": [0.068, 0.68, 6.5, null], "900 K": [0.066, 0.66, 6.3, null]}}, "fermi_level_above_the_conduction_band_bottom_eV": {"300 K": [-0.04, 0.03, 0.2, null], "600 K": [-0.15, -0.02, 0.18, null], "900 K": [-0.27, -0.08, 0.16, null]}, "conductivity_mass_in_electron_masses": {"300 K": [0.39, 0.39, 0.42, null], "600 K": [0.4, 0.4, 0.42, null], "900 K": [0.41, 0.41, 0.43, null]}, "seebeck_mass_in_electron_masses": {"300 K": [0.38, 0.38, 0.39, null], "600 K": [0.38, 0.39, 0.39, null], "900 K": [0.39, 0.39, 0.4, null]}, "highest_power_factor_over_relaxation_time_1e10_W_per_m_K2_s": {"300 K": 2.6, "600 K": 7.1, "900 K": 13}, "doping_at_that_power_factor_per_cm3": {"300 K": 2e+19, "600 K": 6e+19, "900 K": 1e+20}, "seebeck_coefficient_at_that_power_factor_microvolt_per_K": {"300 K": -129, "600 K": -131, "900 K": -135}, "gap_of_these_bands_eV": 3.31}, "structure": {"cell": {"a": 5.314, "b": 5.573, "c": 8.9, "beta": 126.57}, "sites": [["Na", "2a", 0, 0.1793, 0], ["Na", "2a", 0.2526, 0.3197, 0.7552], ["Zn", "2a", 0.5157, 0.1864, 0.5054], ["Ge", "2a", 0.7675, 0.3157, 0.2527], ["O", "2a", 0.1222, 0.2939, 0.2784], ["O", "2a", 0.4788, 0.1544, 0.0501], ["O", "2a", 0.658, 0.3795, 0.7268], ["O", "2a", 0.8331, 0.206, 0.4584]], "relaxed_in": "r²SCAN", "starting_structure": "a measured one from the Crystallography Open Database"}, "ground_state": {"method": "r²SCAN", "program": "dft", "energy_above_hull_meV_per_atom": 0, "magnetic_order": "none"}, "notes_on_the_results": {"notes": ["The bands have a gap of 3.31 eV, against a gap of 3.31 eV without spin–orbit coupling.", "Within 0.3 eV of their bottom, the conduction bands have minima at Γ (one valley).", "A null Seebeck coefficient at one doping is where the Fermi level would lie over 0.5 eV beyond the gap, which wasn't calculated."]}, "run_times": {"this_property": ["r²SCAN+SOC single point with band energies, 2 runs (16 atoms, 48 k-points): 77 s (bands at 86 k-points) and 2.2 min (bands at 63 k-points) on 4 vCPUs.", "r²SCAN+SOC single point with band energies (16 atoms, 48 k-points, bands at 46 k-points): 28 s on 16 vCPUs (AMD EPYC).", "BoltzTraP2, band interpolation and Boltzmann transport (16 atoms, 26 bands, 155 irreducible k-points): 9 s on 4 vCPUs (AMD EPYC).", "BoltzTraP2, band interpolation and search for valleys (16 atoms, 26 bands, 155 irreducible k-points): 5 s on 4 vCPUs (Intel Xeon).", "Together these used 22 vCPU-minutes."]}}